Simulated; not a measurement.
{"formula": "RbBa2(N3)5", "space_group": "P2/c", "property": "elastic stiffness", "method": {"name": "r²SCAN, from the stresses under strains of about 1% with the atoms relaxed, at 0 K", "program": "dft", "known_error": "In our tests of r²SCAN on semiconductors and insulators without moments, the bulk modulus was typically 6% from the measured one (167 crystals), and the shear modulus 4%, mostly too high (57)."}, "notes": ["The constants are the independent ones, in Voigt's notation, with x along a and y in the plane of a and b.", "The first three moduli are a polycrystal's, as Hill's means of Reuss's and Voigt's bounds, and they give the sound speeds and the Debye temperature. The hydrostatic bulk modulus is a single crystal's, in the limit of zero pressure. The minimum conductivity is Cahill's estimate of what vibrations alone would carry in the same solid fully disordered, at high temperature, and isn't the crystal's.", "An elastically stable crystal can still have unstable vibrations.", "The remaining notes are on the crystal's structure and ground state.", "r²SCAN makes azides too stable beside N₂. So an azide can seem stable though the real one would release energy by giving off N₂.", "The gap in r²SCAN is typically 20 to 30% too narrow, by our tests."], "structure": {"cell": {"a": 8.705, "b": 5.642, "c": 14.606, "beta": 126.47}, "sites": [["Rb", "2e", 0, 0.0785, 0.25], ["Ba", "4g", 0.3126, 0.4974, 0.0502], ["N", "2a", 0, 0, 0], ["N", "2d", 0.5, 0, 0], ["N", "2f", 0.5, 0.0046, 0.25], ["N", "2f", 0.5, 0.2122, 0.25], ["N", "2f", 0.5, 0.7968, 0.25], ["N", "4g", 0.0889, 0.4937, 0.1365], ["N", "4g", 0.1336, 0.0037, 0.9985], ["N", "4g", 0.1626, 0.4398, 0.7305], ["N", "4g", 0.2353, 0.3751, 0.8239], ["N", "4g", 0.4277, 0.1733, 0.4468]], "relaxed_in": "r²SCAN", "starting_structure": "a measured one from the Crystallography Open Database"}, "values": {"bulk_modulus_GPa": 32.8, "shear_modulus_GPa": 13.6, "young_modulus_GPa": 35.9, "poisson_ratio": 0.32, "elastically_stable": true, "elastic_constants_GPa": {"C11": 51.2, "C12": 21.0, "C13": 19.1, "C22": 60.6, "C23": 22.7, "C33": 61.0, "C44": 12.1, "C55": 13.3, "C66": 10.5, "C15": -7.8, "C25": 1.4, "C35": 2.3, "C46": 2.2}, "density_g_per_cm3": 3.28, "hydrostatic_bulk_modulus_GPa": 32.5, "bulk_modulus_bounds_GPa": [32.5, 33.2], "shear_modulus_bounds_GPa": [12.7, 14.5], "universal_anisotropy_index": 0.72, "bulk_over_shear_modulus": 2.41, "young_moduli_along_x_y_z_GPa": [35.8, 47.0, 48.3], "linear_compressibilities_along_x_y_z_per_TPa": [13.7, 8.33, 8.79], "longitudinal_sound_speed_km_per_s": 3.94, "transverse_sound_speed_km_per_s": 2.04, "mean_sound_speed_km_per_s": 2.28, "debye_temperature_K": 269, "minimum_lattice_thermal_conductivity_W_per_m_K": 0.7}, "ground_state": {"method": "r²SCAN", "program": "dft", "energy_above_hull_meV_per_atom": 49, "magnetic_order": "none"}, "run_times": {"this_property": ["r²SCAN relaxation in a fixed cell for the elastic constants, 9 runs (36 atoms, 36 k-points): from 17 s (6 steps) to 79 s (7 steps) on 16 vCPUs, summing to 6.6 min."]}}